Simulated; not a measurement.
{"series": "On fluorides and fluorinated surfaces, CF₃COOH hands one CF₃COO to a metal atom, and leaves with one of the surface's halogen atoms", "what_changes": "the surface", "about": "These values are gathered from the members' own records, and the series may have further members that aren't given here. A pair of members is compared in the methods that have both. The methods disagree on it if two put it in opposite orders, each by more than any stated margin, and it's otherwise too close to tell if one is within that margin. Signs are counted likewise. A percentage is null where the mean size is within the margin. Agreement between methods doesn't show that they're right.", "quantities": [{"quantity": "the barrier from the lowest earlier minimum on the surface to the saddle, in eV", "methods_and_checks": [{"for": ["LaF₃(0001)", "LiF(100)", "fluorinated monoclinic HfO₂(-111), with 18.3 F per nm²", "fluorinated wurtzite ZnO(10-10), with 11.9 F per nm²"], "about": "A model of a step in thermal atomic layer etching. Materials and reagents are varied systematically, so this pair needn't be a known or workable etch. A star marks what is bound to the surface. Each gas is the one written molecule, though some would condense or form dimers, as those of Al and Ga do strongly. Plane-wave PAW DFT on slabs in the DFT code, with no zero-point terms. A learned potential proposed the structures, r²SCAN+rVV10 converged them, and any other method is a single point on those. This sort missed our check against the temperatures at which chlorosilanes begin to exchange Cl for F on fluoride powders, which tests only an order. Over 14 cases, the path's highest point over the free reagent in r²SCAN+rVV10 put 16 of 22 like pairs (73%) in the measured order, where the mark was 75% and chance gives 50%. No other reagent or sort of surface was tested. Si(CH₃)₄, which doesn't react, lay above SiCl₄ on 5 of the 5 fluorides that have both values, where the mark was 5 of 6. No single step's measured barrier was found. RPBE has no dispersion term, so can put a state that dispersion binds, as it does a large adsorbed molecule, far too high. The methods' agreement is therefore also counted without it. A search with twice the effort and another seed led DFT to a highest saddle or a product over 0.1 eV lower in 8 of 28 repeated cases (by up to 1.19 eV), and to another sort of outcome in 3. On bare oxides alone, it found a lower one in 4 of 7. "}, {"for": ["α-cristobalite SiO₂(101) with 4.9 F per nm²"], "about": "A model of a step in thermal atomic layer etching. Materials and reagents are varied systematically, so this pair needn't be a known or workable etch. A star marks what is bound to the surface. Each gas is the one written molecule, though some would condense or form dimers, as those of Al and Ga do strongly. Plane-wave PAW DFT on slabs in the DFT code, with no zero-point terms. A learned potential proposed the structures, r²SCAN+rVV10 converged them, and any other method is a single point on those. This sort missed our check against the temperatures at which chlorosilanes begin to exchange Cl for F on fluoride powders, which tests only an order. Over 14 cases, the path's highest point over the free reagent in r²SCAN+rVV10 put 16 of 22 like pairs (73%) in the measured order, where the mark was 75% and chance gives 50%. No other reagent or sort of surface was tested. Si(CH₃)₄, which doesn't react, lay above SiCl₄ on 5 of the 5 fluorides that have both values, where the mark was 5 of 6. No single step's measured barrier was found. RPBE has no dispersion term, so can put a state that dispersion binds, as it does a large adsorbed molecule, far too high. The methods' agreement is therefore also counted without it. A value “on a cluster” is a hybrid's on the slab, corrected to the named method on a cluster that is cut from it, and so isn't independent of that hybrid's. A search with twice the effort and another seed led DFT to a highest saddle or a product over 0.1 eV lower in 8 of 28 repeated cases (by up to 1.19 eV), and to another sort of outcome in 3. On bare oxides alone, it found a lower one in 4 of 7. "}], "members": [{"member": "LaF₃(0001)", "note": "F* + CF₃COOH → CF₃COO* + HF. H goes to a bridging F that isn't bonded to that La atom. In r²SCAN+rVV10 this path's own products lie 0.4 eV above the saddle. Only a part of the step has a saddle."}, {"member": "LiF(100)", "note": "F* + CF₃COOH → CF₃COO* + HF. H goes to a bridging F that isn't bonded to that Li atom. Once the gas had left, the ligand moved to another atom. The path rises with no saddle."}, {"member": "fluorinated monoclinic HfO₂(-111), with 18.3 F per nm²", "note": "F* + CF₃COOH → CF₃COO* + HF. H goes to a terminal F that isn't bonded to that Hf atom. Once the gas had left, the ligand moved to another atom. It's on the prepared surface, which can rebuild to a lower form. No saddle was found on its path, and the barrier is unknown."}, {"member": "fluorinated wurtzite ZnO(10-10), with 11.9 F per nm²", "note": "F* + CF₃COOH → CF₃COO* + HF. H goes to a bridging F of the same Zn atom. In r²SCAN+rVV10 this path's own products lie 0.4 eV above the saddle. In r²SCAN+rVV10 another proposed path, which the kept run didn't follow, has a saddle 0.3 eV lower. It's on the prepared surface, which can rebuild to a lower form. Its own record lists a doubt. It counts from the gas bound at another site. Its saddle is very loose, or another motion's.", "r²SCAN+rVV10": 0.63, "HSE06-D3(BJ)": 0.65, "rev-vdW-DF2": 0.61, "RPBE": 0.67, "ωB97M-V": 0.7}, {"member": "α-cristobalite SiO₂(101) with 4.9 F per nm²", "note": "F* + CF₃COOH → CF₃COO* + HF. H goes to a terminal F of the same Si atom.", "r²SCAN+rVV10": 1.19, "CCSD(T) on a cluster": 1.39, "HSE06-D3(BJ)": 1.23, "rev-vdW-DF2": 1.18, "RPBE": 1.31, "ωB97M-V": 1.28}], "agreement": {"margin": 0.03, "all methods but RPBE and CCSD(T) on a cluster": {"on_each_member's_sign": {"agree": 2, "disagree": 0}, "on_each_pair's_order": {"agree": 1, "disagree": 0}}, "all methods": {"on_each_member's_sign": {"agree": 2, "disagree": 0}, "on_each_pair's_order": {"agree": 1, "disagree": 0}}, "HSE06-D3(BJ) against r²SCAN+rVV10": {"on_each_member's_sign": {"agree": 2, "disagree": 0}, "on_each_pair's_order": {"agree": 1, "disagree": 0}, "mean_difference": 0.03, "mean_absolute_difference_as_percent_of_the_mean_size": 3.3, "mean_absolute_difference_in_changes_between_members_as_percent_of_their_mean_size": 3.6}, "rev-vdW-DF2 against r²SCAN+rVV10": {"on_each_member's_sign": {"agree": 2, "disagree": 0}, "on_each_pair's_order": {"agree": 1, "disagree": 0}, "mean_difference": -0.015, "mean_absolute_difference_as_percent_of_the_mean_size": 1.6, "mean_absolute_difference_in_changes_between_members_as_percent_of_their_mean_size": 1.8}, "ωB97M-V against r²SCAN+rVV10": {"on_each_member's_sign": {"agree": 2, "disagree": 0}, "on_each_pair's_order": {"agree": 1, "disagree": 0}, "mean_difference": 0.08, "mean_absolute_difference_as_percent_of_the_mean_size": 8.8, "mean_absolute_difference_in_changes_between_members_as_percent_of_their_mean_size": 3.6}, "RPBE against r²SCAN+rVV10": {"on_each_member's_sign": {"agree": 2, "disagree": 0}, "on_each_pair's_order": {"agree": 1, "disagree": 0}, "mean_difference": 0.08, "mean_absolute_difference_as_percent_of_the_mean_size": 8.8, "mean_absolute_difference_in_changes_between_members_as_percent_of_their_mean_size": 14.3}}}, {"quantity": "the largest rise on the whole way from the reactants to the products, any desorption included, in eV", "methods_and_checks": [{"for": ["LaF₃(0001)", "LiF(100)", "fluorinated monoclinic HfO₂(-111), with 18.3 F per nm²", "fluorinated wurtzite ZnO(10-10), with 11.9 F per nm²"], "about": "A model of a step in thermal atomic layer etching. Materials and reagents are varied systematically, so this pair needn't be a known or workable etch. A star marks what is bound to the surface. Each gas is the one written molecule, though some would condense or form dimers, as those of Al and Ga do strongly. Plane-wave PAW DFT on slabs in the DFT code, with no zero-point terms. A learned potential proposed the structures, r²SCAN+rVV10 converged them, and any other method is a single point on those. This sort missed our check against the temperatures at which chlorosilanes begin to exchange Cl for F on fluoride powders, which tests only an order. Over 14 cases, the path's highest point over the free reagent in r²SCAN+rVV10 put 16 of 22 like pairs (73%) in the measured order, where the mark was 75% and chance gives 50%. No other reagent or sort of surface was tested. Si(CH₃)₄, which doesn't react, lay above SiCl₄ on 5 of the 5 fluorides that have both values, where the mark was 5 of 6. No single step's measured barrier was found. RPBE has no dispersion term, so can put a state that dispersion binds, as it does a large adsorbed molecule, far too high. The methods' agreement is therefore also counted without it. A search with twice the effort and another seed led DFT to a highest saddle or a product over 0.1 eV lower in 8 of 28 repeated cases (by up to 1.19 eV), and to another sort of outcome in 3. On bare oxides alone, it found a lower one in 4 of 7. "}, {"for": ["α-cristobalite SiO₂(101) with 4.9 F per nm²"], "about": "A model of a step in thermal atomic layer etching. Materials and reagents are varied systematically, so this pair needn't be a known or workable etch. A star marks what is bound to the surface. Each gas is the one written molecule, though some would condense or form dimers, as those of Al and Ga do strongly. Plane-wave PAW DFT on slabs in the DFT code, with no zero-point terms. A learned potential proposed the structures, r²SCAN+rVV10 converged them, and any other method is a single point on those. This sort missed our check against the temperatures at which chlorosilanes begin to exchange Cl for F on fluoride powders, which tests only an order. Over 14 cases, the path's highest point over the free reagent in r²SCAN+rVV10 put 16 of 22 like pairs (73%) in the measured order, where the mark was 75% and chance gives 50%. No other reagent or sort of surface was tested. Si(CH₃)₄, which doesn't react, lay above SiCl₄ on 5 of the 5 fluorides that have both values, where the mark was 5 of 6. No single step's measured barrier was found. RPBE has no dispersion term, so can put a state that dispersion binds, as it does a large adsorbed molecule, far too high. The methods' agreement is therefore also counted without it. A value “on a cluster” is a hybrid's on the slab, corrected to the named method on a cluster that is cut from it, and so isn't independent of that hybrid's. A search with twice the effort and another seed led DFT to a highest saddle or a product over 0.1 eV lower in 8 of 28 repeated cases (by up to 1.19 eV), and to another sort of outcome in 3. On bare oxides alone, it found a lower one in 4 of 7. "}], "members": [{"member": "LaF₃(0001)", "note": "F* + CF₃COOH → CF₃COO* + HF. H goes to a bridging F that isn't bonded to that La atom. In r²SCAN+rVV10 this path's own products lie 0.4 eV above the saddle. Only a part of the step has a saddle, so this path may rise further. Its own record lists a doubt. It counts from the gas bound at another site.", "r²SCAN+rVV10": 0.88, "HSE06-D3(BJ)": 0.75, "rev-vdW-DF2": 0.77, "RPBE": 0.57, "ωB97M-V": 0.76}, {"member": "LiF(100)", "note": "F* + CF₃COOH → CF₃COO* + HF. H goes to a bridging F that isn't bonded to that Li atom. Once the gas had left, the ligand moved to another atom. The path was followed only to where the leaving halogen is still bonded to the surface, so a saddle may follow, and the rise may be larger. No saddle was found on its path. Its own record lists a doubt. It counts from the gas bound at another site.", "r²SCAN+rVV10": 0.97, "HSE06-D3(BJ)": 0.92, "rev-vdW-DF2": 0.95, "RPBE": 0.93, "ωB97M-V": 0.89}, {"member": "fluorinated monoclinic HfO₂(-111), with 18.3 F per nm²", "note": "F* + CF₃COOH → CF₃COO* + HF. H goes to a terminal F that isn't bonded to that Hf atom. Once the gas had left, the ligand moved to another atom. It's on the prepared surface, which can rebuild to a lower form. No saddle was found on its path, and the barrier is unknown."}, {"member": "fluorinated wurtzite ZnO(10-10), with 11.9 F per nm²", "note": "F* + CF₃COOH → CF₃COO* + HF. H goes to a bridging F of the same Zn atom. In r²SCAN+rVV10 this path's own products lie 0.4 eV above the saddle. In r²SCAN+rVV10 another proposed path, which the kept run didn't follow, has a saddle 0.3 eV lower. It's on the prepared surface, which can rebuild to a lower form. Its path ends far above the lowest product."}, {"member": "α-cristobalite SiO₂(101) with 4.9 F per nm²", "note": "F* + CF₃COOH → CF₃COO* + HF. H goes to a terminal F of the same Si atom.", "r²SCAN+rVV10": 1.19, "CCSD(T) on a cluster": 1.39, "HSE06-D3(BJ)": 1.23, "rev-vdW-DF2": 1.18, "RPBE": 1.49, "ωB97M-V": 1.28}], "agreement": {"margin": 0.03, "all methods but RPBE and CCSD(T) on a cluster": {"on_each_member's_sign": {"agree": 3, "disagree": 0}, "on_each_pair's_order": {"agree": 3, "disagree": 0}}, "all methods": {"on_each_member's_sign": {"agree": 3, "disagree": 0}, "on_each_pair's_order": {"agree": 3, "disagree": 0}}, "HSE06-D3(BJ) against r²SCAN+rVV10": {"on_each_member's_sign": {"agree": 3, "disagree": 0}, "on_each_pair's_order": {"agree": 3, "disagree": 0}, "mean_difference": -0.0467, "mean_absolute_difference_as_percent_of_the_mean_size": 7.2, "mean_absolute_difference_in_changes_between_members_as_percent_of_their_mean_size": 54.8}, "rev-vdW-DF2 against r²SCAN+rVV10": {"on_each_member's_sign": {"agree": 3, "disagree": 0}, "on_each_pair's_order": {"agree": 3, "disagree": 0}, "mean_difference": -0.0467, "mean_absolute_difference_as_percent_of_the_mean_size": 4.6, "mean_absolute_difference_in_changes_between_members_as_percent_of_their_mean_size": 32.3}, "ωB97M-V against r²SCAN+rVV10": {"on_each_member's_sign": {"agree": 3, "disagree": 0}, "on_each_pair's_order": {"agree": 3, "disagree": 0}, "mean_difference": -0.0367, "mean_absolute_difference_as_percent_of_the_mean_size": 9.5, "mean_absolute_difference_in_changes_between_members_as_percent_of_their_mean_size": 67.7}, "RPBE against r²SCAN+rVV10": {"on_each_member's_sign": {"agree": 3, "disagree": 0}, "on_each_pair's_order": {"agree": 3, "disagree": 0}, "mean_difference": -0.0167, "mean_absolute_difference_as_percent_of_the_mean_size": 21.4, "mean_absolute_difference_in_changes_between_members_as_percent_of_their_mean_size": 196.8}}}, {"quantity": "the saddle's energy from the gas, in eV", "methods_and_checks": [{"for": ["LaF₃(0001)", "LiF(100)", "fluorinated monoclinic HfO₂(-111), with 18.3 F per nm²", "fluorinated wurtzite ZnO(10-10), with 11.9 F per nm²"], "about": "A model of a step in thermal atomic layer etching. Materials and reagents are varied systematically, so this pair needn't be a known or workable etch. A star marks what is bound to the surface. Each gas is the one written molecule, though some would condense or form dimers, as those of Al and Ga do strongly. Plane-wave PAW DFT on slabs in the DFT code, with no zero-point terms. A learned potential proposed the structures, r²SCAN+rVV10 converged them, and any other method is a single point on those. This sort missed our check against the temperatures at which chlorosilanes begin to exchange Cl for F on fluoride powders, which tests only an order. Over 14 cases, the path's highest point over the free reagent in r²SCAN+rVV10 put 16 of 22 like pairs (73%) in the measured order, where the mark was 75% and chance gives 50%. No other reagent or sort of surface was tested. Si(CH₃)₄, which doesn't react, lay above SiCl₄ on 5 of the 5 fluorides that have both values, where the mark was 5 of 6. No single step's measured barrier was found. RPBE has no dispersion term, so can put a state that dispersion binds, as it does a large adsorbed molecule, far too high. The methods' agreement is therefore also counted without it. A search with twice the effort and another seed led DFT to a highest saddle or a product over 0.1 eV lower in 8 of 28 repeated cases (by up to 1.19 eV), and to another sort of outcome in 3. On bare oxides alone, it found a lower one in 4 of 7. "}, {"for": ["α-cristobalite SiO₂(101) with 4.9 F per nm²"], "about": "A model of a step in thermal atomic layer etching. Materials and reagents are varied systematically, so this pair needn't be a known or workable etch. A star marks what is bound to the surface. Each gas is the one written molecule, though some would condense or form dimers, as those of Al and Ga do strongly. Plane-wave PAW DFT on slabs in the DFT code, with no zero-point terms. A learned potential proposed the structures, r²SCAN+rVV10 converged them, and any other method is a single point on those. This sort missed our check against the temperatures at which chlorosilanes begin to exchange Cl for F on fluoride powders, which tests only an order. Over 14 cases, the path's highest point over the free reagent in r²SCAN+rVV10 put 16 of 22 like pairs (73%) in the measured order, where the mark was 75% and chance gives 50%. No other reagent or sort of surface was tested. Si(CH₃)₄, which doesn't react, lay above SiCl₄ on 5 of the 5 fluorides that have both values, where the mark was 5 of 6. No single step's measured barrier was found. RPBE has no dispersion term, so can put a state that dispersion binds, as it does a large adsorbed molecule, far too high. The methods' agreement is therefore also counted without it. A value “on a cluster” is a hybrid's on the slab, corrected to the named method on a cluster that is cut from it, and so isn't independent of that hybrid's. A search with twice the effort and another seed led DFT to a highest saddle or a product over 0.1 eV lower in 8 of 28 repeated cases (by up to 1.19 eV), and to another sort of outcome in 3. On bare oxides alone, it found a lower one in 4 of 7. "}], "members": [{"member": "LaF₃(0001)", "note": "F* + CF₃COOH → CF₃COO* + HF. H goes to a bridging F that isn't bonded to that La atom. In r²SCAN+rVV10 this path's own products lie 0.4 eV above the saddle. Only a part of the step has a saddle."}, {"member": "LiF(100)", "note": "F* + CF₃COOH → CF₃COO* + HF. H goes to a bridging F that isn't bonded to that Li atom. Once the gas had left, the ligand moved to another atom. The path rises with no saddle."}, {"member": "fluorinated monoclinic HfO₂(-111), with 18.3 F per nm²", "note": "F* + CF₃COOH → CF₃COO* + HF. H goes to a terminal F that isn't bonded to that Hf atom. Once the gas had left, the ligand moved to another atom. It's on the prepared surface, which can rebuild to a lower form. No saddle was found on its path, and the barrier is unknown."}, {"member": "fluorinated wurtzite ZnO(10-10), with 11.9 F per nm²", "note": "F* + CF₃COOH → CF₃COO* + HF. H goes to a bridging F of the same Zn atom. In r²SCAN+rVV10 this path's own products lie 0.4 eV above the saddle. In r²SCAN+rVV10 another proposed path, which the kept run didn't follow, has a saddle 0.3 eV lower. It's on the prepared surface, which can rebuild to a lower form. Its own record lists a doubt. Its saddle is very loose, or another motion's.", "r²SCAN+rVV10": -0.46, "HSE06-D3(BJ)": -0.24, "rev-vdW-DF2": -0.19, "RPBE": 0.72, "ωB97M-V": -0.29}, {"member": "α-cristobalite SiO₂(101) with 4.9 F per nm²", "note": "F* + CF₃COOH → CF₃COO* + HF. H goes to a terminal F of the same Si atom.", "r²SCAN+rVV10": 0.66, "CCSD(T) on a cluster": 0.89, "HSE06-D3(BJ)": 0.8, "rev-vdW-DF2": 0.78, "RPBE": 1.49, "ωB97M-V": 0.77}], "agreement": {"margin": 0.03, "all methods but RPBE and CCSD(T) on a cluster": {"on_each_member's_sign": {"agree": 2, "disagree": 0}, "on_each_pair's_order": {"agree": 1, "disagree": 0}}, "all methods": {"on_each_member's_sign": {"agree": 1, "disagree": 1}, "on_each_pair's_order": {"agree": 1, "disagree": 0}}, "HSE06-D3(BJ) against r²SCAN+rVV10": {"on_each_member's_sign": {"agree": 2, "disagree": 0}, "on_each_pair's_order": {"agree": 1, "disagree": 0}, "mean_difference": 0.18, "mean_absolute_difference_as_percent_of_the_mean_size": 32.1, "mean_absolute_difference_in_changes_between_members_as_percent_of_their_mean_size": 7.1}, "rev-vdW-DF2 against r²SCAN+rVV10": {"on_each_member's_sign": {"agree": 2, "disagree": 0}, "on_each_pair's_order": {"agree": 1, "disagree": 0}, "mean_difference": 0.195, "mean_absolute_difference_as_percent_of_the_mean_size": 34.8, "mean_absolute_difference_in_changes_between_members_as_percent_of_their_mean_size": 13.4}, "ωB97M-V against r²SCAN+rVV10": {"on_each_member's_sign": {"agree": 2, "disagree": 0}, "on_each_pair's_order": {"agree": 1, "disagree": 0}, "mean_difference": 0.14, "mean_absolute_difference_as_percent_of_the_mean_size": 25.0, "mean_absolute_difference_in_changes_between_members_as_percent_of_their_mean_size": 5.4}, "RPBE against r²SCAN+rVV10": {"on_each_member's_sign": {"agree": 1, "disagree": 1}, "on_each_pair's_order": {"agree": 1, "disagree": 0}, "mean_difference": 1.0, "mean_absolute_difference_as_percent_of_the_mean_size": 179.5, "mean_absolute_difference_in_changes_between_members_as_percent_of_their_mean_size": 31.2}}}, {"quantity": "the adsorption energy, in eV", "methods_and_checks": [{"for": ["LaF₃(0001)", "LiF(100)", "fluorinated monoclinic HfO₂(-111), with 18.3 F per nm²", "fluorinated wurtzite ZnO(10-10), with 11.9 F per nm²"], "about": "A model of a step in thermal atomic layer etching. Materials and reagents are varied systematically, so this pair needn't be a known or workable etch. A star marks what is bound to the surface. Each gas is the one written molecule, though some would condense or form dimers, as those of Al and Ga do strongly. Plane-wave PAW DFT on slabs in the DFT code, with no zero-point terms. A learned potential proposed the structures, r²SCAN+rVV10 converged them, and any other method is a single point on those. This sort missed our check against the temperatures at which chlorosilanes begin to exchange Cl for F on fluoride powders, which tests only an order. Over 14 cases, the path's highest point over the free reagent in r²SCAN+rVV10 put 16 of 22 like pairs (73%) in the measured order, where the mark was 75% and chance gives 50%. No other reagent or sort of surface was tested. Si(CH₃)₄, which doesn't react, lay above SiCl₄ on 5 of the 5 fluorides that have both values, where the mark was 5 of 6. No single step's measured barrier was found. RPBE has no dispersion term, so can put a state that dispersion binds, as it does a large adsorbed molecule, far too high. The methods' agreement is therefore also counted without it. A search with twice the effort and another seed led DFT to a highest saddle or a product over 0.1 eV lower in 8 of 28 repeated cases (by up to 1.19 eV), and to another sort of outcome in 3. On bare oxides alone, it found a lower one in 4 of 7. "}, {"for": ["α-cristobalite SiO₂(101) with 4.9 F per nm²"], "about": "A model of a step in thermal atomic layer etching. Materials and reagents are varied systematically, so this pair needn't be a known or workable etch. A star marks what is bound to the surface. Each gas is the one written molecule, though some would condense or form dimers, as those of Al and Ga do strongly. Plane-wave PAW DFT on slabs in the DFT code, with no zero-point terms. A learned potential proposed the structures, r²SCAN+rVV10 converged them, and any other method is a single point on those. This sort missed our check against the temperatures at which chlorosilanes begin to exchange Cl for F on fluoride powders, which tests only an order. Over 14 cases, the path's highest point over the free reagent in r²SCAN+rVV10 put 16 of 22 like pairs (73%) in the measured order, where the mark was 75% and chance gives 50%. No other reagent or sort of surface was tested. Si(CH₃)₄, which doesn't react, lay above SiCl₄ on 5 of the 5 fluorides that have both values, where the mark was 5 of 6. No single step's measured barrier was found. RPBE has no dispersion term, so can put a state that dispersion binds, as it does a large adsorbed molecule, far too high. The methods' agreement is therefore also counted without it. A value “on a cluster” is a hybrid's on the slab, corrected to the named method on a cluster that is cut from it, and so isn't independent of that hybrid's. A search with twice the effort and another seed led DFT to a highest saddle or a product over 0.1 eV lower in 8 of 28 repeated cases (by up to 1.19 eV), and to another sort of outcome in 3. On bare oxides alone, it found a lower one in 4 of 7. "}], "members": [{"member": "LaF₃(0001)", "note": "F* + CF₃COOH → CF₃COO* + HF. Its own record lists a doubt.", "r²SCAN+rVV10": -1.15, "HSE06-D3(BJ)": -1.01, "rev-vdW-DF2": -0.92, "RPBE": -0.03, "ωB97M-V": -1.09}, {"member": "LiF(100)", "note": "F* + CF₃COOH → CF₃COO* + HF. Once the gas had left, the ligand moved to another atom. Its own record lists a doubt.", "r²SCAN+rVV10": -0.72, "HSE06-D3(BJ)": -0.74, "rev-vdW-DF2": -0.61, "RPBE": -0.21, "ωB97M-V": -0.64}, {"member": "fluorinated monoclinic HfO₂(-111), with 18.3 F per nm²", "note": "F* + CF₃COOH → CF₃COO* + HF. Once the gas had left, the ligand moved to another atom. It's on the prepared surface, which can rebuild to a lower form. Its own record lists a doubt.", "r²SCAN+rVV10": -1.24, "HSE06-D3(BJ)": -1.17, "rev-vdW-DF2": -0.97, "RPBE": -0.01, "ωB97M-V": -1.21}, {"member": "fluorinated wurtzite ZnO(10-10), with 11.9 F per nm²", "note": "F* + CF₃COOH → CF₃COO* + HF. It's on the prepared surface, which can rebuild to a lower form. Its own record lists a doubt.", "r²SCAN+rVV10": -1.09, "HSE06-D3(BJ)": -0.89, "rev-vdW-DF2": -0.8, "RPBE": 0.05, "ωB97M-V": -0.99}, {"member": "α-cristobalite SiO₂(101) with 4.9 F per nm²", "note": "F* + CF₃COOH → CF₃COO* + HF.", "r²SCAN+rVV10": -0.53, "CCSD(T) on a cluster": -0.5, "HSE06-D3(BJ)": -0.43, "rev-vdW-DF2": -0.4, "RPBE": 0.18, "ωB97M-V": -0.51}], "agreement": {"margin": 0.03, "all methods but RPBE and CCSD(T) on a cluster": {"on_each_member's_sign": {"agree": 5, "disagree": 0}, "on_each_pair's_order": {"agree": 10, "disagree": 0}}, "all methods": {"on_each_member's_sign": {"agree": 1, "disagree": 2, "too_close_to_tell": 2}, "on_each_pair's_order": {"agree": 6, "disagree": 3, "too_close_to_tell": 1}}, "HSE06-D3(BJ) against r²SCAN+rVV10": {"on_each_member's_sign": {"agree": 5, "disagree": 0}, "on_each_pair's_order": {"agree": 10, "disagree": 0}, "mean_difference": 0.098, "mean_absolute_difference_as_percent_of_the_mean_size": 11.2, "mean_absolute_difference_in_changes_between_members_as_percent_of_their_mean_size": 27.6}, "rev-vdW-DF2 against r²SCAN+rVV10": {"on_each_member's_sign": {"agree": 5, "disagree": 0}, "on_each_pair's_order": {"agree": 10, "disagree": 0}, "mean_difference": 0.206, "mean_absolute_difference_as_percent_of_the_mean_size": 21.8, "mean_absolute_difference_in_changes_between_members_as_percent_of_their_mean_size": 27.0}, "ωB97M-V against r²SCAN+rVV10": {"on_each_member's_sign": {"agree": 5, "disagree": 0}, "on_each_pair's_order": {"agree": 10, "disagree": 0}, "mean_difference": 0.058, "mean_absolute_difference_as_percent_of_the_mean_size": 6.1, "mean_absolute_difference_in_changes_between_members_as_percent_of_their_mean_size": 11.4}, "RPBE against r²SCAN+rVV10": {"on_each_member's_sign": {"agree": 1, "disagree": 2, "too_close_to_tell": 2}, "on_each_pair's_order": {"agree": 6, "disagree": 3, "too_close_to_tell": 1}, "mean_difference": 0.942, "mean_absolute_difference_as_percent_of_the_mean_size": 99.6, "mean_absolute_difference_in_changes_between_members_as_percent_of_their_mean_size": 101.1}}}, {"quantity": "the reaction energy, in eV", "methods_and_checks": [{"for": ["LaF₃(0001)", "LiF(100)", "fluorinated monoclinic HfO₂(-111), with 18.3 F per nm²", "fluorinated wurtzite ZnO(10-10), with 11.9 F per nm²"], "about": "A model of a step in thermal atomic layer etching. Materials and reagents are varied systematically, so this pair needn't be a known or workable etch. A star marks what is bound to the surface. Each gas is the one written molecule, though some would condense or form dimers, as those of Al and Ga do strongly. Plane-wave PAW DFT on slabs in the DFT code, with no zero-point terms. A learned potential proposed the structures, r²SCAN+rVV10 converged them, and any other method is a single point on those. This sort missed our check against the temperatures at which chlorosilanes begin to exchange Cl for F on fluoride powders, which tests only an order. Over 14 cases, the path's highest point over the free reagent in r²SCAN+rVV10 put 16 of 22 like pairs (73%) in the measured order, where the mark was 75% and chance gives 50%. No other reagent or sort of surface was tested. Si(CH₃)₄, which doesn't react, lay above SiCl₄ on 5 of the 5 fluorides that have both values, where the mark was 5 of 6. No single step's measured barrier was found. RPBE has no dispersion term, so can put a state that dispersion binds, as it does a large adsorbed molecule, far too high. The methods' agreement is therefore also counted without it. A search with twice the effort and another seed led DFT to a highest saddle or a product over 0.1 eV lower in 8 of 28 repeated cases (by up to 1.19 eV), and to another sort of outcome in 3. On bare oxides alone, it found a lower one in 4 of 7. "}, {"for": ["α-cristobalite SiO₂(101) with 4.9 F per nm²"], "about": "A model of a step in thermal atomic layer etching. Materials and reagents are varied systematically, so this pair needn't be a known or workable etch. A star marks what is bound to the surface. Each gas is the one written molecule, though some would condense or form dimers, as those of Al and Ga do strongly. Plane-wave PAW DFT on slabs in the DFT code, with no zero-point terms. A learned potential proposed the structures, r²SCAN+rVV10 converged them, and any other method is a single point on those. This sort missed our check against the temperatures at which chlorosilanes begin to exchange Cl for F on fluoride powders, which tests only an order. Over 14 cases, the path's highest point over the free reagent in r²SCAN+rVV10 put 16 of 22 like pairs (73%) in the measured order, where the mark was 75% and chance gives 50%. No other reagent or sort of surface was tested. Si(CH₃)₄, which doesn't react, lay above SiCl₄ on 5 of the 5 fluorides that have both values, where the mark was 5 of 6. No single step's measured barrier was found. RPBE has no dispersion term, so can put a state that dispersion binds, as it does a large adsorbed molecule, far too high. The methods' agreement is therefore also counted without it. A value “on a cluster” is a hybrid's on the slab, corrected to the named method on a cluster that is cut from it, and so isn't independent of that hybrid's. A search with twice the effort and another seed led DFT to a highest saddle or a product over 0.1 eV lower in 8 of 28 repeated cases (by up to 1.19 eV), and to another sort of outcome in 3. On bare oxides alone, it found a lower one in 4 of 7. "}], "members": [{"member": "LaF₃(0001)", "note": "F* + CF₃COOH → CF₃COO* + HF. Its own record lists a doubt.", "r²SCAN+rVV10": -0.27, "HSE06-D3(BJ)": -0.25, "rev-vdW-DF2": -0.15, "RPBE": 0.45, "ωB97M-V": -0.32}, {"member": "LiF(100)", "note": "F* + CF₃COOH → CF₃COO* + HF. Once the gas had left, the ligand moved to another atom. Its own record lists a doubt.", "r²SCAN+rVV10": 0.26, "HSE06-D3(BJ)": 0.19, "rev-vdW-DF2": 0.34, "RPBE": 0.72, "ωB97M-V": 0.26}, {"member": "fluorinated monoclinic HfO₂(-111), with 18.3 F per nm²", "note": "F* + CF₃COOH → CF₃COO* + HF. Once the gas had left, the ligand moved to another atom. A first search with the ligand held on the reacting atom put it 0.2 eV higher in r²SCAN+rVV10. It's on the prepared surface, which can rebuild to a lower form. Its own record lists a doubt.", "r²SCAN+rVV10": -0.37, "HSE06-D3(BJ)": -0.42, "rev-vdW-DF2": -0.21, "RPBE": 0.51, "ωB97M-V": -0.44}, {"member": "fluorinated wurtzite ZnO(10-10), with 11.9 F per nm²", "note": "F* + CF₃COOH → CF₃COO* + HF. It's on the prepared surface, which can rebuild to a lower form. The surface after is in the lowest form that was found with the ligand on that atom, and not the path's own. In that form the metal atom has moved by 4.9 Å, and the value includes that. In that form, 1 of the surface's own O has changed site. That state's energy includes this, on which the methods can differ much. r²SCAN+rVV10 chose that product, and in RPBE the path's own is lower. Its own record lists a doubt.", "r²SCAN+rVV10": -0.7, "rev-vdW-DF2": -0.26, "RPBE": 0.55, "HSE06-D3(BJ)": -0.5, "ωB97M-V": -0.64}, {"member": "α-cristobalite SiO₂(101) with 4.9 F per nm²", "note": "F* + CF₃COOH → CF₃COO* + HF.", "r²SCAN+rVV10": 0.56, "CCSD(T) on a cluster": 0.51, "HSE06-D3(BJ)": 0.55, "rev-vdW-DF2": 0.6, "RPBE": 1.0, "ωB97M-V": 0.51}], "agreement": {"margin": 0.03, "all methods but RPBE and CCSD(T) on a cluster": {"on_each_member's_sign": {"agree": 5, "disagree": 0}, "on_each_pair's_order": {"agree": 10, "disagree": 0}}, "all methods": {"on_each_member's_sign": {"agree": 2, "disagree": 3}, "on_each_pair's_order": {"agree": 7, "disagree": 3}}, "HSE06-D3(BJ) against r²SCAN+rVV10": {"on_each_member's_sign": {"agree": 5, "disagree": 0}, "on_each_pair's_order": {"agree": 10, "disagree": 0}, "mean_difference": 0.018, "mean_absolute_difference_as_percent_of_the_mean_size": 16.2, "mean_absolute_difference_in_changes_between_members_as_percent_of_their_mean_size": 19.4}, "rev-vdW-DF2 against r²SCAN+rVV10": {"on_each_member's_sign": {"agree": 5, "disagree": 0}, "on_each_pair's_order": {"agree": 10, "disagree": 0}, "mean_difference": 0.168, "mean_absolute_difference_as_percent_of_the_mean_size": 38.9, "mean_absolute_difference_in_changes_between_members_as_percent_of_their_mean_size": 27.9}, "ωB97M-V against r²SCAN+rVV10": {"on_each_member's_sign": {"agree": 5, "disagree": 0}, "on_each_pair's_order": {"agree": 10, "disagree": 0}, "mean_difference": -0.022, "mean_absolute_difference_as_percent_of_the_mean_size": 10.6, "mean_absolute_difference_in_changes_between_members_as_percent_of_their_mean_size": 9.8}, "RPBE against r²SCAN+rVV10": {"on_each_member's_sign": {"agree": 2, "disagree": 3}, "on_each_pair's_order": {"agree": 7, "disagree": 3}, "mean_difference": 0.75, "mean_absolute_difference_as_percent_of_the_mean_size": 173.6, "mean_absolute_difference_in_changes_between_members_as_percent_of_their_mean_size": 64.8}}}]}